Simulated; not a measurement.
{"formula": "KSbS3", "space_group": "P2_1", "property": "band gap", "method": {"name": "HSE06, without phonons or spin–orbit coupling, but for the values that name the coupling", "program": "dft", "known_error": "In our tests on 150 semiconductors to which it gave 1 to 4 eV, HSE06 missed the measured gap by 0.3 eV on average, and was up to about 1 eV too narrow in ionic ones."}, "notes": ["The change that spin–orbit coupling makes to the gap is from HSE06 made self-consistent with it.", "In our tests on 16 gaps under 4 eV, HSE06 with the coupling was 0.2 eV narrower than measured on average, and it can be 1 eV narrower in an ionic crystal.", "Coordinates of k are in the reciprocal axes of the conventional cell."], "structure": {"cell": {"a": 4.916, "b": 7.033, "c": 8.123, "beta": 91.78}, "sites": [["K", "2a", 0.1775, 0, 0.2321], ["Sb", "2a", 0.2274, 0.9608, 0.7752], ["S", "2a", 0.1136, 0.6081, 0.4274], ["S", "2a", 0.361, 0.2381, 0.9113], ["S", "2a", 0.4093, 0.4014, 0.4361]], "relaxed_in": "r²SCAN+rVV10", "starting_structure": "a calculated one from the Alexandria database"}, "values": {"band_gap_eV": 2.47, "gap_type": "direct", "valence_top_at": "zone-boundary point k = (0.5, 0, 0)", "conduction_bottom_at": "zone-boundary point k = (0.5, 0, 0)", "least_direct_gap_eV": 2.47, "band_gap_with_spin_orbit_eV": 2.4, "gap_type_with_spin_orbit": "indirect", "least_direct_gap_with_spin_orbit_eV": 2.43}, "ground_state": {"method": "r²SCAN+rVV10", "program": "dft", "energy_above_hull_meV_per_atom": 55, "band_gap_eV": 1.89, "band_gap_with_spin_orbit_eV": 1.85, "magnetic_order": "none"}, "run_times": {"this_property": ["HSE06 single point with band energies, 2 runs (10 atoms): 10 s (40 k-points, bands at 5 k-points) and 11 s (18 k-points, bands at 2 k-points) on 16 vCPUs.", "HSE06+SOC single point with band energies (10 atoms, 18 k-points, bands at 2 k-points): 93 s on 16 vCPUs (Intel Xeon).", "Together these used 30 vCPU-minutes."]}}